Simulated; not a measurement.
{"formula": "NiIr", "space_group": "Pmma", "property": "magnetic ground state among collinear orders", "method": {"name": "r²SCAN", "program": "dft", "known_error": "On metals of V to Ni other than oxides and halides in our tests, it told rightly whether a magnet has a net moment or is an antiferromagnet in 82 of 96, made strong magnets' net moments 14% too large on average, and gave moments to 13 of 22 that have no magnetic order. Its competing phases and elements may have used any of our builds. Put on one zero, their energies agreed within 0.13 meV per atom in nine of ten, but about one magnetic run in fifty ended in another state."}, "notes": ["The moments are spins alone, and a site's is that within a sphere whose radius is about 0.4 of its atom's shortest bond.", "The values with spin–orbit coupling rest on a further run, with no atom moved and the spins started along c. All the others leave it out.", "Plain r²SCAN's moments in the antiferromagnetic metals that we tested were about right where the measured ones are large, but 1 to 2 μB too high where those are about 2 μB or less. Plain r²SCAN also gives moments, small or large, to many metals that have no magnetic order."], "caution": "Some of these results are doubtful; see the notes after them.", "structure": {"cell": {"a": 4.241, "b": 2.685, "c": 4.374}, "sites": [["Ni", "2e", 0.25, 0, 0.1696], ["Ir", "2f", 0.25, 0.5, 0.6745]], "relaxed_in": "r²SCAN", "starting_structure": "a calculated one from the Open Quantum Materials Database"}, "values": {"magnetic_order": "antiferromagnetic", "kind_of_order_is_decided_in_this_method": false, "net_moment_μB_per_formula_unit": 0.0, "site_moments_μB": {"Ni": [0.45, -0.45]}, "with_spin_orbit": {"sizes_of_spin_moments_μB": {"Ni": 0.0}}, "without_it_on_the_same_k_points": {"sizes_of_spin_moments_μB": {"Ni": 0.42}}, "list_of_orders": [{"order": "the ground state's order (spins opposed in all of the Ni–Ni pairs at 2.59 Å and all at 2.68 Å)", "energy_meV_per_magnetic_atom": -3.9}, {"order": "spins opposed in all of the Ni–Ni pairs at 2.59 Å and none at 2.68 Å", "energy_meV_per_magnetic_atom": -2.8}, {"order": "spins opposed in none of the Ni–Ni pairs at 2.59 Å, 1/3 of the Ir–Ni pairs at 2.59 Å and none of the Ni–Ni pairs at 2.68 Å (0.2 μB on Ir)", "energy_meV_per_magnetic_atom": -1.8}, {"order": "no moments", "energy_meV_per_magnetic_atom": 0}]}, "ground_state": {"method": "r²SCAN", "program": "dft", "energy_above_hull_meV_per_atom": 90}, "notes_on_the_results": {"notes": ["By their coarse meshes of k-points, the list's energies can be several meV off.", "The crystal lies 90 meV per atom above another structure of this formula, one from Alexandria in space group I4_1/amd.", "The magnetic order is undecided, since the lowest states are too close to rank with confidence. The values are for one of them. Spins are opposed in all of the Ni–Ni pairs at 2.59 Å and in all at 2.68 Å. The spins form alternating (210) layers, 1.7 Å apart. DFT often gives a metal weak moments that the real one lacks, so this one's may not be real.", "This is the lowest state found from 26 collinear starts. The list's distances and energies, per Ni, are from rougher runs with fewer k-points, on the structure relaxed from parallel spins. With the two compared states relaxed and with the full k-points, this state lies 3.5 meV per Ni below the state without moments. The list leaves out further states, from −0.8 up.", "The moments vanish in a run with spin–orbit coupling, so the magnetic order that is given may exist only without it."]}}